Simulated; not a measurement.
{"series": "Loss of an alkene from X in AsH2X, in the gas", "what_changes": "the ligand X", "about": "These values are gathered from the members' own records, and the series may have further members that aren't given here. A pair of members is compared in the methods that have both. The methods disagree on it if two put it in opposite orders, each by more than any stated margin, and it's otherwise too close to tell if one is within that margin. Signs are counted likewise. A percentage is null where the mean size is within the margin. Agreement between methods doesn't show that they're right.", "quantities": [{"quantity": "the reaction's enthalpy at 298 K, in kJ/mol", "methods_and_checks": ["Single points, in Gaussian bases, on PBE0-D3(BJ) structures, with shared vibrational and spin–orbit terms. CCSD(T) is in a triple-zeta basis, with MP2's correction to quadruple zeta. A member may never have been made. The check that follows covers only the members that are marked as within it. On 16 measured enthalpies of reductive elimination (of H2, CH4, SiH4 or a halogen, mostly from groups 13 and 14), ωB97M-V is off by a mean of 11 kJ/mol (3.7%), and passes the marks that were set beforehand."], "members": [{"member": "AsH2(NHtBu) (X = NHtBu, tert-butylamido)", "ωB97M-V": 67.3, "PBE0-D3(BJ)": 73.8, "r²SCAN-D4": 66.8, "ωB97M(2)": 71.5, "CCSD(T)": 69.2}, {"member": "AsH2(NEtMe) (X = NEtMe, ethylmethylamido)", "ωB97M-V": 77.5, "PBE0-D3(BJ)": 90.8, "r²SCAN-D4": 82.4, "ωB97M(2)": 80.6, "CCSD(T)": 75.7}, {"member": "AsH2(NEt2) (X = NEt2, diethylamido)", "ωB97M-V": 72.6, "PBE0-D3(BJ)": 85.6, "r²SCAN-D4": 76.5, "ωB97M(2)": 75.3, "CCSD(T)": 70.8}, {"member": "AsH2(NiPr2) (X = NiPr2, diisopropylamido)", "ωB97M-V": 61.7, "PBE0-D3(BJ)": 70.0, "r²SCAN-D4": 60.8, "ωB97M(2)": 64.1, "CCSD(T)": 60.6}, {"member": "AsH2(OEt) (X = OEt, ethoxo)", "ωB97M-V": 67.7, "PBE0-D3(BJ)": 80.2, "r²SCAN-D4": 75.1, "ωB97M(2)": 70.8, "CCSD(T)": 64.9}, {"member": "AsH2(OiPr) (X = OiPr, isopropoxo)", "ωB97M-V": 68.6, "PBE0-D3(BJ)": 77.1, "r²SCAN-D4": 73.0, "ωB97M(2)": 72.2, "CCSD(T)": 67.7}, {"member": "AsH2(OtBu) (X = OtBu, tert-butoxo)", "ωB97M-V": 62.8, "PBE0-D3(BJ)": 67.5, "r²SCAN-D4": 65.1, "ωB97M(2)": 66.5, "CCSD(T)": 63.4}], "agreement": {"margin": 4.0, "all methods": {"on_each_member's_sign": {"agree": 7, "disagree": 0}, "on_each_pair's_order": {"agree": 11, "disagree": 1, "too_close_to_tell": 9}}, "PBE0-D3(BJ) against ωB97M-V": {"on_each_member's_sign": {"agree": 7, "disagree": 0}, "on_each_pair's_order": {"agree": 15, "disagree": 0, "too_close_to_tell": 6}, "mean_difference": 9.54, "mean_absolute_difference_as_percent_of_the_mean_size": 14.0, "mean_absolute_difference_in_changes_between_members_as_percent_of_their_mean_size": 63.0}, "r²SCAN-D4 against ωB97M-V": {"on_each_member's_sign": {"agree": 7, "disagree": 0}, "on_each_pair's_order": {"agree": 14, "disagree": 0, "too_close_to_tell": 7}, "mean_difference": 3.07, "mean_absolute_difference_as_percent_of_the_mean_size": 5.1, "mean_absolute_difference_in_changes_between_members_as_percent_of_their_mean_size": 55.3}, "ωB97M(2) against ωB97M-V": {"on_each_member's_sign": {"agree": 7, "disagree": 0}, "on_each_pair's_order": {"agree": 15, "disagree": 0, "too_close_to_tell": 6}, "mean_difference": 3.26, "mean_absolute_difference_as_percent_of_the_mean_size": 4.8, "mean_absolute_difference_in_changes_between_members_as_percent_of_their_mean_size": 11.6}, "CCSD(T) against ωB97M-V": {"on_each_member's_sign": {"agree": 7, "disagree": 0}, "on_each_pair's_order": {"agree": 14, "disagree": 0, "too_close_to_tell": 7}, "mean_difference": -0.843, "mean_absolute_difference_as_percent_of_the_mean_size": 2.3, "mean_absolute_difference_in_changes_between_members_as_percent_of_their_mean_size": 29.0}}}, {"quantity": "the saddle point's enthalpy over the separate reactants at 298 K, in kJ/mol", "methods_and_checks": ["Single points, in Gaussian bases, on PBE0-D3(BJ) structures, with shared vibrational and spin–orbit terms. CCSD(T) is in a triple-zeta basis, with MP2's correction to quadruple zeta. A member may never have been made. The check that follows covers only the members that are marked as within it. A check on 9 measured activation energies (of β-hydride elimination from alkyls of B, Al and Ga, and of the decay of SiH4, Si2H6 and GeH4) missed its marks, as only 5 gave a saddle in PBE0. With ωB97M-V added for such saddles, 9 of the same cases give one, and ωB97M-V is off by a mean of 10 kJ/mol (6.3%), and most on Si2H6, whose saddle lies under its products. Its changes between like molecules are 83% off, and too few are clear for a verdict."], "members": [{"member": "AsH2(NHtBu) (X = NHtBu, tert-butylamido)", "ωB97M-V": 284.4, "PBE0-D3(BJ)": 266.3, "r²SCAN-D4": 253.0, "ωB97M(2)": 285.1, "CCSD(T)": 279.8}, {"member": "AsH2(NEtMe) (X = NEtMe, ethylmethylamido)", "ωB97M-V": 273.3, "PBE0-D3(BJ)": 263.1, "r²SCAN-D4": 253.8, "ωB97M(2)": 273.8, "CCSD(T)": 270.6}, {"member": "AsH2(NEt2) (X = NEt2, diethylamido)", "ωB97M-V": 270.4, "PBE0-D3(BJ)": 259.8, "r²SCAN-D4": 249.7, "ωB97M(2)": 271.1, "CCSD(T)": 267.7}, {"member": "AsH2(NiPr2) (X = NiPr2, diisopropylamido)", "ωB97M-V": 267.7, "PBE0-D3(BJ)": 256.3, "r²SCAN-D4": 245.1, "ωB97M(2)": 267.4, "CCSD(T)": 263.5}, {"member": "AsH2(OEt) (X = OEt, ethoxo)", "ωB97M-V": 263.8, "PBE0-D3(BJ)": 255.1, "r²SCAN-D4": 239.4, "ωB97M(2)": 265.0, "CCSD(T)": 265.8}, {"member": "AsH2(OiPr) (X = OiPr, isopropoxo)", "ωB97M-V": 250.5, "PBE0-D3(BJ)": 240.0, "r²SCAN-D4": 222.3, "ωB97M(2)": 251.1, "CCSD(T)": 253.5}, {"member": "AsH2(OtBu) (X = OtBu, tert-butoxo)", "ωB97M-V": 233.3, "PBE0-D3(BJ)": 220.5, "r²SCAN-D4": 202.1, "ωB97M(2)": 233.8, "CCSD(T)": 238.2}], "agreement": {"margin": 4.0, "all methods": {"on_each_member's_sign": {"agree": 7, "disagree": 0}, "on_each_pair's_order": {"agree": 15, "disagree": 0, "too_close_to_tell": 6}}, "PBE0-D3(BJ) against ωB97M-V": {"on_each_member's_sign": {"agree": 7, "disagree": 0}, "on_each_pair's_order": {"agree": 17, "disagree": 0, "too_close_to_tell": 4}, "mean_difference": -11.8, "mean_absolute_difference_as_percent_of_the_mean_size": 4.5, "mean_absolute_difference_in_changes_between_members_as_percent_of_their_mean_size": 16.7}, "r²SCAN-D4 against ωB97M-V": {"on_each_member's_sign": {"agree": 7, "disagree": 0}, "on_each_pair's_order": {"agree": 16, "disagree": 0, "too_close_to_tell": 5}, "mean_difference": -25.4, "mean_absolute_difference_as_percent_of_the_mean_size": 9.7, "mean_absolute_difference_in_changes_between_members_as_percent_of_their_mean_size": 30.3}, "ωB97M(2) against ωB97M-V": {"on_each_member's_sign": {"agree": 7, "disagree": 0}, "on_each_pair's_order": {"agree": 18, "disagree": 0, "too_close_to_tell": 3}, "mean_difference": 0.557, "mean_absolute_difference_as_percent_of_the_mean_size": 0.2, "mean_absolute_difference_in_changes_between_members_as_percent_of_their_mean_size": 2.5}, "CCSD(T) against ωB97M-V": {"on_each_member's_sign": {"agree": 7, "disagree": 0}, "on_each_pair's_order": {"agree": 17, "disagree": 0, "too_close_to_tell": 4}, "mean_difference": -0.614, "mean_absolute_difference_as_percent_of_the_mean_size": 1.3, "mean_absolute_difference_in_changes_between_members_as_percent_of_their_mean_size": 23.2}}}]}